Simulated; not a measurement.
{"formula": "ThCrB4", "space_group": "Pbam", "property": "altermagnetism and spin splitting", "method": {"name": "r²SCAN", "program": "The DFT code and BoltzTraP2 26.3.1", "known_error": "Its classing of a given order agreed with a second analysis for all 137 antiferromagnets in our tests, and r²SCAN overstated the largest splitting by 40% in the one metal that we set against photoemission (Yang et al., arXiv:2405.12575)."}, "notes": ["A mean splitting is over a k-mesh with points where symmetry allows no splitting, which in our tests made it typically 5% too low, and can hide most of a small one.", "The remaining notes are on the crystal's structure and ground state.", "r²SCAN can give a metal moments that are too large, or that the real one lacks, and can choose the wrong order."], "structure": {"cell": {"a": 6.061, "b": 11.749, "c": 3.621}, "sites": [["Th", "4g", 0.1245, 0.1506, 0], ["Cr", "4g", 0.1287, 0.4135, 0], ["B", "4h", 0.0247, 0.6872, 0.5], ["B", "4h", 0.1104, 0.5445, 0.5], ["B", "4h", 0.1425, 0.967, 0.5], ["B", "4h", 0.2217, 0.8174, 0.5]], "relaxed_in": "r²SCAN", "starting_structure": "a measured one from the Crystallography Open Database"}, "values": {"is_altermagnet": true, "largest_spin_moment_within_a_sphere_μB": 1.46, "wave_type": "d", "mean_splitting_in_the_top_1_eV_of_filled_states_eV": 0.037, "mean_splitting_in_the_bottom_1_eV_of_empty_states_eV": 0.037, "largest_splitting_in_those_filled_states_eV": 0.27, "largest_spin_polarisation_of_a_current_percent": 9, "is_clearly_below_other_sorts_of_order": false, "best_other_order_less_best_altermagnet_meV_per_magnetic_atom": 1.6}, "ground_state": {"method": "r²SCAN", "program": "dft", "energy_above_hull_meV_per_atom": 0, "magnetic_order": "antiferromagnetic"}, "notes_on_the_results": {"notes": ["In the calculated order, spins are parallel out to 4.44 Å, and opposed in all of the Cr–Cr pairs at 4.89 Å and in none at 4.94 Å. The real crystal's pattern can be another.", "It is an altermagnet, of d-wave type. No translation or inversion takes one spin's atoms to the other's, but a twofold screw rotation does. So the two spins' bands are split, with a sign that changes across two surfaces through Γ. Of the orders that were searched, the best that isn't an altermagnet lies 9.6 meV per Cr higher. An order that alternates from cell to cell is no altermagnet. For each of the 7 distinct ways to double the cell, the one that is most like this order was also run, with no atom moved from this order's own relaxed structure. The lowest of those, which alternates across the (010) planes, lies within 4 meV per Cr of it, which is too close to rank. The energy that is given for the best other order counts the lowest of the doubled cells too.", "The splittings leave out spin–orbit coupling, and are between each band and the same band of the other spin at its k-point. The largest splitting found in the top 1 eV of the filled states is 0.27 eV, between −0.34 and −0.07 eV from the Fermi level, at a point near k = (0.38, 0.25, 0.17). Bands are paired in order of energy, which understates a splitting where they cross. By BoltzTraP2, at 300 K and with one relaxation time for both spins, a current is polarised by up to 9%, one way roughly along [3 1 0] and the other way roughly along [3 −1 0]. Here k is in the reciprocal axes of the conventional cell.", "The remaining notes are on the crystal's structure and ground state.", "An estimate puts this formula's other structure higher. It rests on a stored DFT result in the DFT code's r²SCAN."]}, "run_times": {"this_property": ["BoltzTraP2, band interpolation and Boltzmann transport for one spin (24 atoms, 8 bands, 222 irreducible k-points): 2 s on 16 vCPUs (Intel Xeon).", "r²SCAN single point, 8 runs (spin-polarised): from 21 s (24 atoms, 192 k-points) to 62 s (48 atoms, 96 k-points) on 16 vCPUs (AMD EPYC), summing to 6.0 min.", "Together these used 97 vCPU-minutes."]}}